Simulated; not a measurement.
{"material": "amorphous Dy₂O₃ on 4H-SiC", "family": "amorphous insulators on GaN and silicon carbide", "design": {"channel": "4H-SiC", "host": "Dy", "guest": null, "share": 0.3, "nitrogen": 0}, "what": "one cell of amorphous Dy₂O₃", "formula": "Dy38O57", "method": "Quenched from the melt with the learned potential PET-MAD, which also gave the vibrations, and relaxed with its cell in r²SCAN (our DFT code). The gap with vibrations is from one snapshot, so its difference from the gap at rest is noisy. A gap is at Γ. It passes over one filled level for every 20 anions, and up to as many empty ones that are spread over fewer than ten atoms. The optical permittivity is from r²SCAN in VASP.", "check_against_measurements": {"summary": "Barriers for holes were compared with 18 photoemission values from three groups, mostly of simple oxides on GaN. A change of insulator within one group's values was 0.63 eV off, against 1.03 eV for predicting no change, but among the metal oxides alone it was hardly better than predicting no change. Barriers for electrons failed the same check (1.6 eV off, no better than no change), and oxynitrides, the interface's own dipole and the other properties are unchecked.", "properties": {"barrier for holes": {"bar": "missed, with an error in a change of 0.63 eV, where 0.5 was allowed and predicting no change gives 1.03", "least_change_taken_as_resolved": "0.65 eV"}}, "failed": {"barrier for electrons": "an error in a change of 1.63 eV, against a bar of 0.50 and 1.60 for predicting no change"}}, "known_limit": "Against 12 measured cases on GaN and SiC, ten of this method's conduction edges were within about 0.8 eV, as often high as low. MgO's was about 3 eV too low, and that of an oxide of Al and Ti 1.5 eV too high. So a change in the barrier for electrons between insulators was no better than predicting none. Where our DFT code holds a lanthanide's 4f shell in the core, it uses pslibrary's PAW files with an added f projector. That projector was set by agreement with VASP, so a repeat in VASP isn't wholly independent.", "caveats": ["The learned potential treated Dy as Y. DFT has Dy with its 4f shell in the core, so the edges leave out any 4f levels.", "By our own rule, a cell is partly crystallised if its cations' strongest Bragg peak is over half a perfect crystal's. Glassy ones have 0.15 to 0.4 of it, and some lie between.", "The hybrid's gaps of these glasses can miss those of real films by about 2 eV either way. Silica's is 9.9 eV against a measured 8.9 (Afanas'ev and Stesmans, 2000), and MgO's barriers on GaN are 2.3 eV for holes and 0.1 for electrons, against a measured 1.2 and 2.8 (Supardan and colleagues, 2019)."], "quench_ps": 13.8, "partly_crystallised": true, "density_g_cm3": 8.254, "optical_permittivity_zz": 3.835, "gap_ev": {"r2scan": 3.809, "hse06": 4.798, "dielectric_dependent_pbe0": 5.62, "dielectric_dependent_pbe0_with_vibrations": 5.398}, "cations": {"Dy": {"anions_around": 5.947, "median_bond_angstrom": 2.276}}, "largest_force_left_ev_angstrom": 0.016, "structure_from_learned_potential": {"lattice_angstrom": [[11.289, 0.0, 0.0], [0.0, 11.289, 0.0], [0.0, 0.0, 11.289]], "sites_fractional": [["O", 0.9561, 0.827, 0.3408], ["Dy", 0.2972, 0.2232, 0.8732], ["Dy", 0.3025, 0.0352, 0.1441], ["O", 0.7478, 0.1269, 0.3675], ["Dy", 0.3637, 0.7148, 0.6686], ["Dy", 0.5291, 0.4163, 0.6851], ["O", 0.102, 0.4269, 0.6225], ["O", 0.6299, 0.0495, 0.8669], ["Dy", 0.8813, 0.8249, 0.7124], ["O", 0.4844, 0.0033, 0.4619], ["Dy", 0.342, 0.8669, 0.3858], ["Dy", 0.1996, 0.6689, 0.1996], ["Dy", 0.0455, 0.722, 0.4812], ["O", 0.078, 0.3338, 0.2592], ["O", 0.4782, 0.5725, 0.8006], ["Dy", 0.3676, 0.3558, 0.1856], ["O", 0.242, 0.4972, 0.1162], ["Dy", 0.8362, 0.1789, 0.1603], ["Dy", 0.0183, 0.0899, 0.9135], ["O", 0.7155, 0.2995, 0.0314], ["O", 0.236, 0.2531, 0.4978], ["O", 0.4544, 0.9133, 0.2119], ["O", 0.5754, 0.8014, 0.9784], ["O", 0.4888, 0.4488, 0.0757], ["Dy", 0.6962, 0.1384, 0.7088], ["O", 0.2203, 0.4035, 0.8837], ["Dy", 0.1029, 0.3734, 0.057], ["Dy", 0.4881, 0.7387, 0.1455], ["Dy", 0.6112, 0.8609, 0.5584], ["O", 0.4742, 0.1885, 0.2377], ["O", 0.7331, 0.5496, 0.972], ["Dy", 0.8074, 0.5429, 0.5966], ["O", 0.2768, 0.0738, 0.3363], ["Dy", 0.0963, 0.5332, 0.776], ["Dy", 0.8803, 0.9892, 0.4378], ["O", 0.2253, 0.8126, 0.5426], ["Dy", 0.011, 0.906, 0.1669], ["O", 0.1492, 0.9907, 0.0263], ["O", 0.1981, 0.8645, 0.2429], ["Dy", 0.7383, 0.9206, 0.0027], ["O", 0.7061, 0.8765, 0.3845], ["O", 0.1433, 0.1528, 0.7643], ["O", 0.4009, 0.0755, 0.9751], ["O", 0.9707, 0.0716, 0.2707], ["Dy", 0.7913, 0.7206, 0.299], ["Dy", 0.7121, 0.3035, 0.4385], ["O", 0.8969, 0.02, 0.0375], ["O", 0.727, 0.7139, 0.6473], ["O", 0.8804, 0.3598, 0.5105], ["O", 0.0677, 0.7366, 0.0587], ["O", 0.5248, 0.8132, 0.7294], ["Dy", 0.3503, 0.5427, 0.9453], ["O", 0.3985, 0.3976, 0.3702], ["Dy", 0.9458, 0.4582, 0.3311], ["Dy", 0.1812, 0.8202, 0.9204], ["O", 0.3763, 0.528, 0.5805], ["O", 0.6356, 0.4794, 0.5076], ["O", 0.4785, 0.28, 0.8308], ["O", 0.8812, 0.6124, 0.434], ["O", 0.2324, 0.6565, 0.8132], ["O", 0.0372, 0.9159, 0.8076], ["O", 0.9729, 0.6502, 0.6706], ["O", 0.8247, 0.8066, 0.1314], ["Dy", 0.4925, 0.5759, 0.4119], ["Dy", 0.8243, 0.3756, 0.8948], ["O", 0.4689, 0.7476, 0.4982], ["Dy", 0.1141, 0.1696, 0.3587], ["Dy", 0.4084, 0.1878, 0.4365], ["Dy", 0.0168, 0.2562, 0.6356], ["O", 0.6723, 0.0678, 0.119], ["Dy", 0.6451, 0.6683, 0.8307], ["O", 0.7613, 0.9819, 0.626], ["O", 0.867, 0.2189, 0.7649], ["O", 0.9591, 0.2538, 0.0113], ["Dy", 0.468, 0.9245, 0.8706], ["O", 0.7129, 0.4541, 0.7474], ["O", 0.5782, 0.2381, 0.5783], ["Dy", 0.894, 0.6554, 0.0178], ["O", 0.2954, 0.9009, 0.7781], ["O", 0.6156, 0.6242, 0.2529], ["O", 0.9812, 0.4927, 0.9272], ["Dy", 0.5628, 0.1867, 0.0029], ["O", 0.8087, 0.7783, 0.8842], ["O", 0.7821, 0.3529, 0.2653], ["Dy", 0.5989, 0.0231, 0.2938], ["O", 0.9902, 0.8843, 0.5689], ["O", 0.1246, 0.5742, 0.3688], ["Dy", 0.145, 0.9684, 0.6527], ["O", 0.2494, 0.2364, 0.0715], ["O", 0.3688, 0.6814, 0.2912], ["Dy", 0.234, 0.4452, 0.4803], ["O", 0.3296, 0.7258, 0.0315], ["O", 0.0271, 0.1077, 0.5208], ["Dy", 0.6812, 0.47, 0.138], ["O", 0.8703, 0.5632, 0.1866]]}, "structure_after_r2scan": {"lattice_angstrom": [[11.371, 0.198, -0.262], [0.198, 11.083, 0.28], [-0.262, 0.28, 11.331]], "sites_fractional": [["O", 0.9538, 0.8212, 0.3396], ["Dy", 0.2841, 0.2241, 0.8744], ["Dy", 0.2926, 0.0337, 0.1333], ["O", 0.7589, 0.1236, 0.3583], ["Dy", 0.3655, 0.715, 0.6725], ["Dy", 0.5273, 0.4175, 0.6867], ["O", 0.0994, 0.4288, 0.6234], ["O", 0.6306, 0.069, 0.855], ["Dy", 0.8793, 0.8199, 0.7129], ["O", 0.4791, 0.9997, 0.4636], ["Dy", 0.3459, 0.8635, 0.3885], ["Dy", 0.2053, 0.6585, 0.2031], ["Dy", 0.0407, 0.7107, 0.4859], ["O", 0.0779, 0.3363, 0.2648], ["O", 0.4813, 0.5742, 0.8061], ["Dy", 0.371, 0.3271, 0.2027], ["O", 0.257, 0.4871, 0.1264], ["Dy", 0.8339, 0.1767, 0.1598], ["Dy", 0.0091, 0.092, 0.9056], ["O", 0.7244, 0.301, 0.0235], ["O", 0.2322, 0.2427, 0.5074], ["O", 0.4512, 0.9247, 0.2161], ["O", 0.5666, 0.8157, 0.9744], ["O", 0.4915, 0.3944, 0.0688], ["Dy", 0.7152, 0.1454, 0.7032], ["O", 0.216, 0.4064, 0.8939], ["Dy", 0.1055, 0.3744, 0.0649], ["Dy", 0.4843, 0.7533, 0.1437], ["Dy", 0.6129, 0.8595, 0.557], ["O", 0.5324, 0.2275, 0.3119], ["O", 0.7358, 0.5504, 0.9644], ["Dy", 0.8006, 0.5303, 0.5962], ["O", 0.3046, 0.1366, 0.298], ["Dy", 0.0952, 0.5319, 0.7786], ["Dy", 0.8883, 0.9859, 0.4317], ["O", 0.2272, 0.8145, 0.5421], ["Dy", 0.0104, 0.9046, 0.1661], ["O", 0.1449, 0.9845, 0.0183], ["O", 0.1983, 0.8829, 0.2483], ["Dy", 0.7317, 0.9326, 0.0014], ["O", 0.704, 0.8747, 0.3845], ["O", 0.1415, 0.1476, 0.7645], ["O", 0.4062, 0.0844, 0.9783], ["O", 0.9795, 0.0696, 0.2684], ["Dy", 0.7857, 0.7203, 0.2961], ["Dy", 0.6945, 0.297, 0.4206], ["O", 0.8912, 0.0246, 0.0352], ["O", 0.7214, 0.7044, 0.6559], ["O", 0.8715, 0.349, 0.5071], ["O", 0.0693, 0.7333, 0.0655], ["O", 0.5218, 0.825, 0.7247], ["Dy", 0.3542, 0.53, 0.9497], ["O", 0.3825, 0.4056, 0.3743], ["Dy", 0.9377, 0.4507, 0.3356], ["Dy", 0.1813, 0.815, 0.9214], ["O", 0.3749, 0.5266, 0.5821], ["O", 0.6348, 0.4775, 0.5036], ["O", 0.454, 0.2909, 0.8195], ["O", 0.8782, 0.6057, 0.4365], ["O", 0.2324, 0.6529, 0.8121], ["O", 0.0333, 0.9096, 0.8057], ["O", 0.963, 0.6432, 0.6705], ["O", 0.8233, 0.8094, 0.1303], ["Dy", 0.4853, 0.5725, 0.411], ["Dy", 0.8363, 0.3759, 0.8964], ["O", 0.4715, 0.7414, 0.503], ["Dy", 0.1251, 0.1656, 0.354], ["Dy", 0.4176, 0.1909, 0.4625], ["Dy", 0.0211, 0.253, 0.626], ["O", 0.6617, 0.0772, 0.1175], ["Dy", 0.6398, 0.6835, 0.8331], ["O", 0.7638, 0.9806, 0.6235], ["O", 0.888, 0.2119, 0.768], ["O", 0.9669, 0.2535, 0.0141], ["Dy", 0.4677, 0.9465, 0.855], ["O", 0.7155, 0.4173, 0.7412], ["O", 0.578, 0.2366, 0.5816], ["Dy", 0.8927, 0.659, 0.0208], ["O", 0.2937, 0.9, 0.7825], ["O", 0.608, 0.619, 0.242], ["O", 0.9844, 0.5004, 0.9318], ["Dy", 0.5616, 0.2124, 0.9817], ["O", 0.8013, 0.7902, 0.8853], ["O", 0.7833, 0.3511, 0.2592], ["Dy", 0.5972, 0.0346, 0.2956], ["O", 0.9894, 0.8735, 0.5707], ["O", 0.1242, 0.575, 0.3676], ["Dy", 0.1389, 0.9632, 0.652], ["O", 0.2449, 0.2308, 0.0702], ["O", 0.3706, 0.6942, 0.2907], ["Dy", 0.2318, 0.4414, 0.4855], ["O", 0.3291, 0.7132, 0.0367], ["O", 0.0356, 0.0996, 0.516], ["Dy", 0.6793, 0.4676, 0.1293], ["O", 0.8612, 0.5633, 0.1873]]}, "run_times": ["r²SCAN and HSE06 on the channel's crystal in our DFT code (8 atoms): 8 s on 16 vCPUs (Intel Xeon).", "melt, quench and vibrations of the glass with PET-MAD, 6 runs (95 atoms): 777 to 1,627 s each on 4 vCPUs (Intel Xeon).", "r²SCAN relaxation of the glass in our DFT code, 6 runs (95 atoms): 201 to 545 s each on 16 vCPUs (AMD EPYC, Intel Xeon).", "levels of the glass in our DFT code, once with HSE06 and twice with dielectric-dependent PBE0, 6 runs (95 atoms): 200 to 329 s each on 16 vCPUs (AMD EPYC).", "melt and quench of the insulator on the channel with PET-MAD, 10 runs (270 atoms): 883 to 2,209 s each on 16 vCPUs (AMD EPYC, Intel Xeon).", "r²SCAN relaxation of the stack in our DFT code, 10 runs (366 atoms): 248 to 1,068 s each on 16 vCPUs (AMD EPYC, Intel Xeon)."]}